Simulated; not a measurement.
{"formula": "YNiPd", "space_group": "Imma", "property": "Bader charges", "method": {"name": "r²SCAN, with Bader's analysis of the density", "program": "our DFT code", "known_error": "In our tests on over 100 crystals, our DFT code's and VASP's mean charges of an element differed by 0.01 e in the median, and by about 0.3 e at most, in perchlorates, where our DFT code's match a calculation with all the electrons."}, "notes": ["A Bader charge is not an oxidation state: in a salt it's usually smaller, and in an alloy it also counts how the atoms share the space.", "Our own script averages the atoms' charges, and gives any maximum of the density on a bond between two like atoms of a non-metal or metalloid to those atoms.", "Electrons between the atoms, as in an electride, count as an atom's unless the density has a maximum there."], "structure": {"cell": {"a": 5.123, "b": 5.408, "c": 7.316}, "sites": [["Y", "4e", 0, 0.25, 0.618], ["Ni", "4c", 0.25, 0.25, 0.25], ["Pd", "4a", 0, 0, 0]], "relaxed_in": "r²SCAN", "starting_structure": "a calculated one from the Alexandria database"}, "values": {"mean_charges_e": {"Y": 1.57, "Ni": -0.54, "Pd": -1.04}, "mean_basin_volumes_Å3": {"Y": 15.1, "Ni": 15.5, "Pd": 20.1}}, "ground_state": {"method": "r²SCAN", "program": "our DFT code", "energy_above_hull_meV_per_atom": 92, "magnetic_order": "none"}, "run_times": {"this_property": ["Our DFT code, r²SCAN single point with Bader charges (6 atoms, 10×10×10 k-mesh): 25 s on 4 vCPUs (AMD EPYC)."]}}